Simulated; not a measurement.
{"formula": "Sr3GeO5", "space_group": "P4/ncc", "property": "point defect", "of": {"defect": "interstitial H"}, "method": {"name": "HSE06 supercell at one k-point, with the atoms held where r²SCAN left them after a search in PBEsol, and corrected for its size", "program": "VASP 6.6.1, with our DFT code for the band gap and the permittivities, and pydefect 0.10.1 for the correction", "known_error": "Hydrogen's levels were 0.09 eV from measured ones on average in eight semiconductors, though in wide gaps it came out deep where a shallow state is also seen."}, "notes": ["Charges from +1 to −1 were calculated, in a supercell of 72 atoms whose images lie 10.0 Å apart. There, at one mean-value k-point, away from Γ, VASP relaxed twelve defect structures with PBEsol, and then, with r²SCAN, the best at each charge that the defect held. A relaxation stops, often at its first step in the second functional, once it is predicted to gain under 4 meV more in the first or 8 meV in the second, and that gain is counted. One that runs out of steps may have up to 50 meV left. The size correction (after Kumagai and Oba) uses a static permittivity of 11.0 to 14.0 by axis.", "Only its likeliest places were calculated, so a lower one may have been missed. Only the nearest neighbours are listed, so longer bonds may be left out.", "The remaining notes are on the crystal's structure and ground state.", "The gap in r²SCAN is typically 20 to 30% too narrow, by our tests."], "caution": "Some of these results are doubtful; see the notes after them.", "structure": {"origin_choice": 2, "cell": {"a": 7.073, "c": 11.117}, "sites": [["Sr", "4c", 0.25, 0.25, -0.0114], ["Sr", "8f", 0.0559, 0.9441, 0.25], ["Ge", "4b", 0.75, 0.25, 0], ["O", "4c", 0.25, 0.25, 0.2079], ["O", "16g", 0.163, 0.5755, 0.4023]], "relaxed_in": "r²SCAN", "starting_structure": "a calculated one from the Materials Project"}, "values": {"host_band_gap_eV": 4.62, "stable_charges": [1, -1], "transition_levels": [{"charges": "+1/-1", "above_valence_band_eV": 3.62, "below_conduction_band_eV": 1.01}]}, "ground_state": {"method": "r²SCAN", "program": "our DFT code", "energy_above_hull_meV_per_atom": 6, "magnetic_order": "none"}, "notes_on_the_results": {"notes": ["VASP then ran HSE06 on four of the defect's structures and on the perfect cell, with the atoms held. Those are the states that were stable in r²SCAN or might become so, and the hybrid hasn't tested any other charge. The valence-band top is the perfect cell's highest level, moved by r²SCAN's step from its k-point to the true top, and the gap of 4.6 eV is HSE06's by our DFT code.", "As the Fermi level rises through the gap, the defect's charge goes from +1 to −1. (+1/−1) lies 3.62 eV above the valence-band top and 1.01 eV below the conduction-band bottom. It takes more than one electron at once (negative U), and there the charge 0 lies 0.98 eV higher by a hydrogen-like estimate.", "Counting from the valence-band top, the study from r²SCAN's energies, in the same gap, has (+1/−1) at 3.54 eV.", "At a charge of +1, it has 1 O at 0.95 Å. At a charge of −1, it has 1 Ge at 1.63 Å and 2 Sr at 2.21 to 2.31 Å.", "HSE06 often makes so wide a gap too narrow, by a few tenths of an eV or, in the widest, by over 2 eV, so levels may lie further from one edge or both than is given, and one just inside the true gap may be missed.", "The remaining notes are on the crystal's structure and ground state.", "The crystal's relaxation moved far from the starting structure."]}, "run_times": {"this_property": ["Our DFT code, r²SCAN single point (36 atoms, 16 k-points): 11 s on 4 vCPUs (AMD EPYC).", "Our DFT code, HSE06 single point with band energies (36 atoms, 18 k-points, bands at 1 k-point): 2.1 min on 16 vCPUs (AMD EPYC).", "Our DFT code, r²SCAN single point with band energies (36 atoms, 32 k-points, bands at 4 k-points): 17 s on 4 vCPUs (AMD EPYC).", "Our DFT code, r²SCAN DFPT Γ-point phonons, permittivity and Born charges with their ground state (36 atoms, 16 k-points, further k-points of its own for the field's response): 82 s on 16 vCPUs (AMD EPYC).", "pydefect, finite-size charge corrections, 17 runs: 2 to 3 s each on 4 vCPUs, summing to 37 s.", "Its runs, timed or not, include those on the perfect crystal, and the semilocal search for the defect's structures."]}}